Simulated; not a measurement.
{"formula": "Co3Al2B2", "space_group": "Cmmm", "property": "electron–phonon coupling and superconductivity", "method": {"name": "An attempt at harmonic phonons and their coupling to the electrons by linear response in r²SCAN, without spin–orbit coupling", "program": "dft", "known_error": "In our tests, several metals that have been made had an imaginary phonon in PBEsol, and of the 48 that didn't, three had one in r²SCAN."}, "notes": ["The run wasn't on the structure given, but on the one to which it relaxes again in r²SCAN without moments.", "The remaining notes are on the crystal's structure and ground state.", "r²SCAN puts the magnetic metals Cr, Fe and Co too low in energy beside many of their compounds, so one that has been made can seem unstable, most of all where that element is among its competing phases.", "r²SCAN can give a metal moments that are too large, or that the real one lacks, and can choose the wrong order."], "structure": {"cell": {"a": 2.96, "b": 16.533, "c": 2.763}, "sites": [["Co", "2a", 0, 0, 0], ["Co", "4i", 0, 0.1819, 0], ["Al", "4j", 0, 0.4176, 0.5], ["B", "4j", 0, 0.279, 0.5]], "relaxed_in": "r²SCAN", "starting_structure": "a calculated one, made by putting other elements into a structure from the Materials Project or the Crystallography Open Database and relaxing it with the learned potential PET-OMat"}, "values": {"electron_phonon_coupling_lambda": null, "superconducting_temperature_K": null}, "ground_state": {"method": "r²SCAN", "program": "dft", "energy_above_hull_meV_per_atom": 46, "magnetic_order": "ferromagnetic"}, "notes_on_the_results": {"notes": ["No value is given. The ground state has moments, which a run in PBEsol didn't keep, and this calculation is of the crystal without them.", "In r²SCAN it has an imaginary harmonic phonon, of 6.0i meV at q = (0.4, 0, 0.33) in the reciprocal axes of the cell that is given. The crystal may distort, or be held by its atoms' own motion, or the functional may be wrong. In that phonon, Co has 69% of the atoms' mean square displacement and B 30%. That displacement is 67% along a and 32% along c. Of the mean square motion between Co and its nearest neighbours (Al and B), 10% is along the bonds and the rest across them. There were 2 runs, in which the phonons' mesh, the k-points and the Fermi surface's mesh stood for supercells of the following widths. At 11, 33 and 88 Å, a calculated phonon was imaginary, at 2.2i meV. At 14, 28 and 111 Å, a calculated phonon was imaginary, at 6.0i meV."]}, "run_times": {"this_property": ["r²SCAN single point, 2 runs (7 atoms): 4 s (120 k-points) and 9 s (1,248 k-points) on 4 vCPUs (AMD EPYC).", "r²SCAN relaxation (7 atoms, 640 k-points, 7 steps): 11 s on 16 vCPUs (AMD EPYC).", "r²SCAN DFPT electron–phonon coupling with its ground state, Boltzmann resistivity and Eliashberg equations, completed despite an imaginary phonon (7 atoms, 540 k-points, 20-point q-mesh, 10,240-point fine k- and q-mesh): 32 min on 60 vCPUs (Intel Xeon).", "r²SCAN DFPT electron–phonon coupling with its ground state, Boltzmann resistivity and Eliashberg equations, stopped early after an imaginary phonon (7 atoms, 240 k-points, 30-point q-mesh): 1.9 min on 60 vCPUs (Intel Xeon).", "Together these used 34 vCPU-hours."]}}